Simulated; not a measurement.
{"formula": "Ta2Ru3Sn", "space_group": "Pmmm", "property": "Mössbauer parameters", "of": {"nucleus": "99Ru"}, "method": {"name": "r²SCAN", "program": "dft", "known_error": "In our tests its isomer shifts missed 11 measured ones by 0.06 mm/s on average, of a range of 1.9."}, "notes": ["The parameters are for atoms at rest. Velocities are for the γ ray of 89.4 keV. The coupling is eQVzz, for the excited level's tabulated quadrupole moment Q of +231 mb (Stone, IAEA, INDC(NDS)-0833, 2021). A site's number counts its element's sites in the structure's order.", "The isomer shift is against Ru metal, from the density at the nucleus by a straight line that is fitted to the measured shifts of 11 sites. Four of those are complex ions, which we calculated in salts of our own choice. We haven't compared this nucleus's calculated couplings with measured ones.", "Spin–orbit coupling is left out, which can move the gradients at and beside Ta and Sn. In our tests it moved some heavy elements' by next to nothing, and Bi's in Bi₂Se₃ by over half."], "values": {"sites": {"Ru1": {"isomer_shift_mm_per_s": -0.02, "quadrupole_coupling_mm_per_s": 0.2, "Vzz_1e21_V_per_m2": 2.6, "asymmetry": 0.31, "Vzz_axis": "along b"}, "Ru2": {"isomer_shift_mm_per_s": -0.31, "quadrupole_coupling_mm_per_s": 0.3, "Vzz_1e21_V_per_m2": 3.91, "asymmetry": 0.19, "Vzz_axis": "along b"}}, "mean_isomer_shift_mm_per_s": -0.21}, "structure": {"cell": {"a": 3.05, "b": 3.422, "c": 9.184}, "sites": [["Ta", "2q", 0, 0, 0.1671], ["Ru", "1f", 0.5, 0.5, 0], ["Ru", "2t", 0.5, 0.5, 0.3272], ["Sn", "1c", 0, 0, 0.5]], "relaxed_in": "r²SCAN", "starting_structure": "a calculated one from the Alexandria database"}, "ground_state": {"method": "r²SCAN", "program": "dft", "energy_above_hull_meV_per_atom": 95, "magnetic_order": "none"}, "notes_on_the_results": {"notes": ["By Löwdin's projections, Ru1's d orbitals hold 7.32 electrons, and dxy + dx²−y² − (dxz + dyz)/2 − dz² is −0.09, with z along the axis of Vzz; Ru2's d orbitals hold 7.50 electrons, and dxy + dx²−y² − (dxz + dyz)/2 − dz² is −0.06, with z along the axis of Vzz. These counts move charge from anions to cations, so they compare only between sites with like neighbours, and to about 0.03 electron. A positive imbalance makes Vzz more positive, but uneven p orbitals, which aren't counted, often outweigh it.", "The remaining notes are on the crystal's structure and ground state.", "The crystal's relaxation began in space group P4/mmm with 6 atoms in the primitive cell, and didn't keep that symmetry."]}, "run_times": {"this_property": ["r²SCAN single point with electric field gradients, 2 runs (6 atoms): 33 s (1,950 k-points) and 64 s (4,080 k-points) on 4 vCPUs (Intel Xeon).", "r²SCAN single point (6 atoms, 968 k-points): 37 s on 4 vCPUs (Intel Xeon).", "Together these used 8.9 vCPU-minutes."]}}